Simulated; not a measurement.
{"formula": "ZnSiN2", "space_group": "Pna2_1", "property": "Seebeck coefficient against doping and temperature", "of": {"carriers": "holes"}, "method": {"name": "Boltzmann equation at a constant relaxation time, on HSE06's bands with spin–orbit coupling, as our own script fitted them to its levels and r²SCAN's", "program": "The DFT code and BoltzTraP2 26.3.1", "known_error": "In our only tests with gaps over 1 eV in r²SCAN, on three oxides and TiCoSb, whose gaps reach 2.2 eV, it fell short of all 14 measured coefficients, typically by a third."}, "notes": ["BoltzTraP2 interpolated the bands from 486 k-points that symmetry leaves distinct, and misses further points near the edges by about 2 meV.", "Each mass is that of one parabolic band with as many holes and the same conductivity or Seebeck coefficient.", "The values without an axis are for grains of all orientations side by side.", "While one sign of carrier conducts, the coefficient depends on how the relaxation time changes with energy, and not on its length. The second set of values has scattering in proportion to the density of states, which in doped crystals missed measurements by more, nearly always falling short, and sometimes had the wrong sign.", "Doping only moves the Fermi level in the static crystal's bands, which is crude at 10²¹ per cm³. Phonon drag and polarons are left out, and whether the crystal can be so doped or so heated isn't calculated.", "The remaining notes are on the crystal's structure and ground state.", "The gap in r²SCAN is typically 20 to 30% too narrow, by our tests."], "caution": "Some of these results are doubtful; see the notes after them.", "values": {"net_doping_per_cm3": [1e+18, 1e+19, 1e+20, 1e+21], "seebeck_coefficient_microvolt_per_K": {"300 K": [674, 476, 283, 120], "600 K": [770, 572, 375, 187], "900 K": [815, 617, 419, 224]}, "seebeck_coefficient_with_scattering_by_density_of_states_microvolt_per_K": {"300 K": [597, 400, 210, 64], "600 K": [700, 502, 306, 127], "900 K": [757, 559, 362, 172]}, "seebeck_coefficient_by_axis_microvolt_per_K": {"a": {"300 K": [656, 458, 266, 120], "600 K": [785, 587, 391, 213], "900 K": [845, 646, 449, 257]}, "b": {"300 K": [672, 474, 279, 106], "600 K": [763, 565, 368, 182], "900 K": [828, 630, 432, 242]}, "c": {"300 K": [678, 481, 287, 122], "600 K": [768, 570, 373, 182], "900 K": [807, 608, 410, 214]}}, "conductivity_over_relaxation_time_1e18_per_ohm_m_s": {"300 K": [0.022, 0.22, 2.1, 20], "600 K": [0.018, 0.18, 1.8, 17], "900 K": [0.015, 0.15, 1.5, 14]}, "conductivity_over_relaxation_time_by_axis_1e18_per_ohm_m_s": {"a": {"300 K": [0.01, 0.1, 0.98, 7.9], "600 K": [0.0082, 0.082, 0.81, 7.7], "900 K": [0.0074, 0.074, 0.74, 7.2]}, "b": {"300 K": [0.0071, 0.071, 0.71, 6.3], "600 K": [0.0056, 0.056, 0.55, 5.0], "900 K": [0.0046, 0.046, 0.45, 4.3]}, "c": {"300 K": [0.047, 0.47, 4.7, 45], "600 K": [0.04, 0.4, 4.0, 37], "900 K": [0.032, 0.32, 3.2, 29]}}, "fermi_level_below_the_valence_band_top_eV": {"300 K": [-0.13, -0.07, -0.01, 0.08], "600 K": [-0.33, -0.21, -0.09, 0.04], "900 K": [-0.56, -0.38, -0.2, -0.01]}, "conductivity_mass_in_electron_masses": {"300 K": [1.3, 1.3, 1.3, 1.4], "600 K": [1.6, 1.6, 1.6, 1.7], "900 K": [1.9, 1.9, 1.9, 2.1]}, "seebeck_mass_in_electron_masses": {"300 K": [4.1, 4.1, 4.1, 4.5], "600 K": [4.3, 4.3, 4.3, 4.3], "900 K": [4.0, 4.0, 4.0, 3.9]}, "highest_power_factor_over_relaxation_time_1e10_W_per_m_K2_s": {"300 K": 28, "600 K": 58, "900 K": 69}, "doping_at_that_power_factor_per_cm3": {"300 K": 9e+20, "600 K": 1e+21, "900 K": 1e+21}, "seebeck_coefficient_at_that_power_factor_microvolt_per_K": {"300 K": 129, "600 K": 187, "900 K": 224}, "gap_of_these_bands_eV": 4.85}, "structure": {"cell": {"a": 5.235, "b": 6.254, "c": 5.022}, "sites": [["Zn", "4a", 0.0837, 0.1245, 0], ["Si", "4a", 0.0727, 0.6251, 0.0009], ["N", "4a", 0.0555, 0.5988, 0.3468], ["N", "4a", 0.1077, 0.1519, 0.4055]], "relaxed_in": "r²SCAN", "starting_structure": "a calculated one from the Materials Project"}, "ground_state": {"method": "r²SCAN", "program": "dft", "energy_above_hull_meV_per_atom": 0, "magnetic_order": "none"}, "notes_on_the_results": {"notes": ["The bands are r²SCAN's, corrected by a fit to HSE06's own levels at 44 k-points. Near the edges the fit misses a point that is left out of it by about 3 meV, on average.", "The bands have a gap of 4.85 eV, against a gap of 3.87 eV in r²SCAN with spin–orbit coupling.", "Within 0.3 eV of their top, the valence bands have maxima at the zone-boundary point k = (0, 0.5, 0.5) (one valley, shared by 2 bands), at a point near k = (0.4, 0, 0) (2 valleys, 0.12 eV lower) and at a point near k = (0.31, 0.5, 0) (2 valleys, 0.23 eV lower). Here k is in the reciprocal axes of the conventional cell. Valleys with a barrier of under 15 meV between them count as one.", "The highest power factor is sought among the dopings of 10¹⁷ to 10²¹ per cm³ that give the coefficient the carriers' own sign, and leave the Fermi level within 0.5 eV of the gap. At 600 and 900 K it is still rising at one of those limits."]}, "run_times": {"this_property": ["r²SCAN+SOC single point with band energies, 9 runs (16 atoms, 72 k-points): from 17 s (bands at 17 k-points) to 85 s (bands at 116 k-points) on 16 vCPUs (AMD EPYC), summing to 6.5 min.", "Gaussian-process model of a hybrid's correction to the bands, 3 runs: 3 to 5 s each on 4 vCPUs (AMD EPYC), summing to 12 s.", "HSE06+SOC single point with band energies, 2 runs (16 atoms, 24 k-points, light settings): 8.8 min (bands at 19 k-points) and 8.8 min (bands at 15 k-points) on 16 vCPUs.", "BoltzTraP2, band interpolation and Boltzmann transport (16 atoms, 18 bands, 486 irreducible k-points): 32 s on 4 vCPUs (AMD EPYC).", "BoltzTraP2, band interpolation and search for valleys (16 atoms, 18 bands, 486 irreducible k-points): 21 s on 4 vCPUs (AMD EPYC).", "Together these used 6.5 vCPU-hours."]}}